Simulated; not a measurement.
{"formula": "Pt2GaSn", "space_group": "P-6m2", "property": "orbital make-up of the electronic states", "method": {"name": "r²SCAN, with Löwdin's projections of the states", "program": "our DFT code", "known_error": "In our tests on 61 crystals, our DFT code and VASP agreed within 0.05 eV on a centre and 1 point on a share nine times in ten, but another choice of orbitals often changes a share by 10 to 60% of itself, and typically moves a centre by 0.1 eV, or by 0.3 for an early metal's d and 0.7 for a metal's p."}, "notes": ["Our DFT code projects the states on free atoms' orbitals, made orthogonal by Löwdin's method, and our own script averages over energy, so counts and shares are approximate.", "A shell's centre is the mean energy of the middle 80% of its filled states, over all its element's atoms, and its marks are the means around their 10% and 90% points. Its count includes its share of the bonds, so a formally empty shell has one too.", "Energies are from the Fermi level, and states are counted down to −12 eV, or −17 for Ga 4s, Ga 4p, Sn 5s and Sn 5p. A shell may have gaps between its marks, so its centre is a mean and needn't be a level. Weight in a distant band can pull a mark far out, and the centre too.", "Densities of states are of both spins, and are converged to about 5%, except beside narrow peaks and in dips. Those at the Fermi level are averaged over about 0.1 eV, so beside a steep edge they take in its tail.", "The rest of the states lies in shells that aren't named, such as most elements' outer s, or in no orbital, as between the atoms. Most metals' empty p shells aren't projected on, so their neighbours' counts and shares take in part of that weight.", "These states are calculated without spin–orbit coupling, which would split Pt 5d and Sn 5p."], "values": {"filled_shells": {"Pt 5d": {"electrons_per_atom": 9.0, "centre_eV": -3.8, "lower_mark_eV": -5.9, "upper_mark_eV": -2.1}, "Ga 4s": {"electrons_per_atom": 1.3, "centre_eV": -6.55, "lower_mark_eV": -8.9, "upper_mark_eV": -1.8}, "Ga 4p": {"electrons_per_atom": 2.0, "centre_eV": -3.83, "lower_mark_eV": -8.0, "upper_mark_eV": -0.6}, "Sn 5s": {"electrons_per_atom": 1.4, "centre_eV": -7.84, "lower_mark_eV": -10.2, "upper_mark_eV": -1.9}, "Sn 5p": {"electrons_per_atom": 2.4, "centre_eV": -4.09, "lower_mark_eV": -7.4, "upper_mark_eV": -0.7}}, "states_at_the_fermi_level_per_eV_per_atom": 0.33, "mean_states_per_eV_per_atom_in_ranges_from_the_fermi_level": {"−1.5 to 0 eV": 0.31, "−0.3 to 0 eV": 0.34, "0 to 0.3 eV": 0.35, "0 to 1.5 eV": 0.37}, "shares_at_the_fermi_level_percent": {"Pt 5d": 29, "Sn 5p": 29, "Ga 4p": 25, "Ga 4s": 5, "Sn 5s": 5, "the rest": 7}, "states_at_the_fermi_level_per_eV_per_atom_of_its_element": {"Pt 5d": 0.19, "Ga 4s": 0.067, "Ga 4p": 0.33, "Sn 5s": 0.065, "Sn 5p": 0.39}}, "structure": {"cell": {"a": 3.974, "c": 5.47}, "sites": [["Pt", "2g", 0, 0, 0.2418], ["Ga", "1c", "1/3", "2/3", 0], ["Sn", "1f", "2/3", "1/3", 0.5]], "relaxed_in": "r²SCAN", "starting_structure": "a calculated one from the Open Quantum Materials Database"}, "ground_state": {"method": "r²SCAN", "program": "our DFT code", "energy_above_hull_meV_per_atom": 35, "magnetic_order": "none"}, "notes_on_the_results": {"notes": ["Within 1.5 eV of the Fermi level the density of states, per eV and atom and averaged over about 0.1 eV, is highest (0.45) at +1.05 eV. Within 1.5 eV of the Fermi level it is lowest (0.25) at −1.35 eV.", "The remaining notes are on the crystal's structure and ground state.", "Another structure of this formula, one from Alexandria in space group P2_1/m, lies 26 meV per atom below the crystal."]}, "run_times": {"this_property": ["Our DFT code, r²SCAN single point with density of states (4 atoms, 700 k-points, 4,332-point k-mesh for the density of states): 42 s on 4 vCPUs (Intel Xeon)."]}}